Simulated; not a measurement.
{"material": "CaMg₂ on ZnO(0001)", "family": "contacts to zinc oxide and gallium oxide", "design": {"semiconductor": "ZnO", "face": "(0001)", "contact": "CaMg2"}, "name": "CaMg₂ on ZnO(0001)", "semiconductor": "ZnO", "semiconductor_face": "(0001)", "contact": "CaMg2", "contact_structure": "relaxed from COD 4313238", "contact_space_group": "P6_3/mmc", "spin": "none, so any magnetic order is left out", "terminating_element": null, "segregated_element": null, "method": "Periodic cells of alternating semiconductor and contact, each with two interfaces and its own orientation of the contact, which takes the strain. The learned potential PET-MAD chose each cell's endings and arrangement. Our DFT code then relaxed all but the semiconductor's middle in r²SCAN (PAW, 480 eV). A barrier joins r²SCAN's Fermi level to the bulk's HSE06 band edges through the electrostatic potential in that middle, with spin–orbit coupling in the valence edge. It is the named face's, and the interface energy is the mean of that face's and the opposite one's. The interface energy is against the bulk semiconductor and the strained contact, whose strain energy is the learned potential's, at the chemical potentials given, which are in the middle of any range that is left free, and against the pure element for any added atoms. That with no reservoir has each cell at the potentials that favour it least, of those that the two crystals allow. A relaxation has settled once its forces are under 0.12 eV/Å and the next step promises under 0.03 eV, or once they are under 0.35 eV/Å and two steps have gained under 0.03 eV.", "check_against_measurements": {"summary": "This method failed its comparison with measurements on such contacts. Against published electron barriers of 28 contacts on ZnO and β-Ga₂O₃, it was 0.57 eV off (root mean square), and 0.28 eV too low on average. The difference between two contacts was 0.75 eV off, which is worse than the 0.25 eV of predicting none, as it makes barriers vary with the metal far more than measured ones do. Compounds and interface energies are unchecked. That comparison came before the search was made to favour stoichiometric faces, and a rerun of most of its cases was still worse than predicting none. The calculated gaps of ZnO and β-Ga₂O₃ are only 2.50 and 4.19 eV, against a measured 3.35 (as quoted in Allen's thesis, University of Canterbury, 2008) and 4.88 (as quoted by Mock et al., Physical Review B 96, 245205, 2017), so hole barriers are probably too low. So these values are this method's, and aren't known to be a real contact's.", "properties": {}}, "notes": ["on this polar face the barrier is rough, as the potential's slope in the semiconductor's middle is followed in a straight line to the face", "every interface is clean and at 0 K; the search lets the outer 3 to 4 Å of each crystal mix, which for a reactive metal can take up most or all of the contact, as that may be only 11 Å thick", "the search is short and can miss the lowest arrangement, and the barriers have no image lowering or band bending", "the k-mesh is shifted to leave out the zone's centre, so states at a band's very edge aren't sampled; a negative barrier means that the Fermi level lies in the band, and its size is rough", "VASP supplied the band edges' small steps from the k-mesh to the true extrema, and the spin–orbit shift", "in choosing the cells, any more or less O than a stoichiometric face has was priced at whichever end of the semiconductor's range of chemical potentials favours it least", "the search could add or remove outer atoms, so the element that meets the contact needn't be the one that usually ends this face"], "caution": "Some of these results are doubtful; see the notes after them.", "electron_barrier_eV": -0.09, "hole_barrier_eV": 2.59, "hse06_band_gap_eV": 2.5, "interface_energy_J_per_m2": -5.63, "interface_energy_with_no_reservoir_J_per_m2": -3.44, "values_are": "means over the cells", "cells_without_a_result": 0, "barrier_standard_error_eV": 0.27, "barrier_standard_error_is": "from the 0.27 eV by which such a contact's cells usually scatter", "chemical_potentials_against_the_elements_eV": {"Zn": -1.64, "O": -1.64, "Ca": -0.2, "Mg": -0.1}, "cells": [{"contact_face": "(0001)", "contact_strains_percent": [4.0, 4.0], "area_angstrom2": 36.3, "formula": "Ca9Mg17O37Zn31", "electron_barrier_eV": -0.09, "hole_barrier_eV": 2.59, "interface_energy_J_per_m2": -5.63, "rough_electron_barrier_at_the_opposite_face_eV": -0.19, "depth_of_the_deepest_atom_whose_bonding_differs_from_the_bulks_angstrom": 5.2, "k_mesh": [6, 6, 1], "largest_force_eV_per_angstrom": 0.072, "relaxation_settled": true, "thickest_mixed_layer_angstrom": 4.2, "contact_atoms": 26, "contact_atoms_over_3.6_angstrom_from_the_semiconductors": 11, "structure_from_the_learned_potential": {"lattice_angstrom": [[6.478, 0.0, 0.0], [-3.239, 5.61, 0.0], [1.793, -0.868, 41.48]], "species": ["Mg", "Mg", "O", "Mg", "O", "Ca", "Mg", "O", "O", "O", "Ca", "Zn", "Zn", "Zn", "O", "O", "O", "O", "Zn", "Zn", "Zn", "Zn", "O", "O", "O", "O", "Zn", "Zn", "Zn", "Zn", "O", "O", "O", "O", "Zn", "Zn", "Zn", "Zn", "O", "O", "O", "O", "Zn", "Zn", "Zn", "Zn", "O", "O", "O", "O", "Zn", "Zn", "Zn", "Zn", "O", "O", "O", "O", "Zn", "Zn", "Zn", "Zn", "Zn", "Zn", "Zn", "O", "Ca", "Zn", "Mg", "O", "O", "O", "Mg", "Mg", "Mg", "O", "O", "O", "O", "Ca", "Mg", "Ca", "Mg", "Mg", "Mg", "Ca", "Mg", "Ca", "Mg", "Mg", "Mg", "Ca", "Mg", "Ca"], "cartesian_positions_angstrom": [[-1.557, 3.235, -14.939], [0.078, 0.345, -14.734], [-1.315, 5.178, -14.614], [1.678, 3.287, -14.663], [1.952, 4.966, -13.673], [3.138, 0.214, -12.763], [2.798, 4.819, -11.937], [-2.008, 5.659, -11.468], [4.785, 0.688, -10.971], [2.353, 3.218, -10.867], [0.363, 1.822, -10.463], [3.659, 2.033, -10.107], [-1.226, 4.478, -10.123], [1.129, 4.56, -9.922], [3.277, 1.851, -8.216], [0.049, 1.869, -8.218], [-1.683, 4.69, -8.191], [1.604, 4.68, -8.057], [-1.553, 2.803, -7.525], [1.654, 2.778, -7.496], [6.456, 0.036, -7.502], [3.186, 0.006, -7.477], [-0.005, 0.006, -5.538], [4.867, 2.806, -5.568], [-0.014, 5.613, -5.53], [1.631, 2.799, -5.541], [1.616, 4.673, -4.905], [3.253, 1.874, -4.894], [-1.635, 4.67, -4.897], [0.006, 1.872, -4.897], [1.619, 4.675, -2.929], [3.239, 1.87, -2.929], [-1.619, 4.675, -2.929], [0.0, 1.87, -2.929], [0.0, 0.0, -2.296], [4.858, 2.805, -2.296], [0.0, 5.61, -2.296], [1.619, 2.805, -2.296], [0.0, 0.0, -0.316], [4.858, 2.805, -0.316], [0.0, 5.61, -0.316], [1.619, 2.805, -0.316], [1.619, 4.675, 0.316], [3.239, 1.87, 0.316], [-1.619, 4.675, 0.316], [0.0, 1.87, 0.316], [1.619, 4.675, 2.296], [3.239, 1.87, 2.296], [-1.619, 4.675, 2.296], [0.0, 1.87, 2.296], [0.0, 0.0, 2.929], [4.858, 2.805, 2.929], [0.0, 5.61, 2.929], [1.619, 2.805, 2.929], [-0.0, 0.016, 4.921], [4.844, 2.804, 4.918], [0.004, 5.611, 4.936], [1.59, 2.799, 4.913], [1.59, 4.663, 5.567], [3.235, 1.83, 5.68], [-1.56, 4.672, 5.65], [-0.031, 1.889, 5.549], [3.196, 5.291, 7.398], [4.305, 3.093, 7.588], [1.885, 2.904, 7.61], [0.247, 1.706, 7.659], [2.385, 0.018, 9.281], [1.887, 4.785, 9.466], [-0.352, 1.862, 9.551], [4.347, 1.015, 9.976], [0.228, 3.734, 10.096], [-2.893, 5.587, 10.323], [4.718, 1.227, 11.914], [3.419, 4.424, 11.955], [0.155, 3.968, 12.032], [1.668, 5.023, 12.707], [3.421, 2.524, 12.682], [-0.246, 2.213, 12.818], [-1.391, 4.84, 12.934], [1.692, 1.371, 13.492], [-1.618, 3.139, 13.966], [1.637, 5.06, 14.889], [3.251, 2.229, 16.721], [-1.612, 5.026, 16.751], [0.008, 2.237, 16.744], [1.623, 5.027, 18.638], [-1.614, 3.153, 19.254], [1.624, 1.284, 19.844], [3.208, 4.114, 21.743], [4.859, 1.258, 21.749], [0.023, 4.101, 21.791], [1.645, 1.294, 23.589], [-1.682, 3.142, 24.151], [1.594, 5.117, 25.096]]}, "structure_relaxed_in_r2scan": {"lattice_angstrom": [[6.478, 0.0, 0.0], [-3.239, 5.61, 0.0], [2.007, -0.792, 41.6]], "species": ["Mg", "Mg", "O", "Mg", "O", "Ca", "Mg", "O", "O", "O", "Ca", "Zn", "Zn", "Zn", "O", "O", "O", "O", "Zn", "Zn", "Zn", "Zn", "O", "O", "O", "O", "Zn", "Zn", "Zn", "Zn", "O", "O", "O", "O", "Zn", "Zn", "Zn", "Zn", "O", "O", "O", "O", "Zn", "Zn", "Zn", "Zn", "O", "O", "O", "O", "Zn", "Zn", "Zn", "Zn", "O", "O", "O", "O", "Zn", "Zn", "Zn", "Zn", "Zn", "Zn", "Zn", "O", "Ca", "Zn", "Mg", "O", "O", "O", "Mg", "Mg", "Mg", "O", "O", "O", "O", "Ca", "Mg", "Ca", "Mg", "Mg", "Mg", "Ca", "Mg", "Ca", "Mg", "Mg", "Mg", "Ca", "Mg", "Ca"], "cartesian_positions_angstrom": [[-1.715, 3.295, -14.896], [-0.083, 0.363, -14.774], [-1.439, 5.231, -14.609], [1.532, 3.35, -14.719], [1.847, 4.963, -13.662], [3.052, 0.244, -12.791], [2.721, 4.747, -11.954], [-2.073, 5.597, -11.454], [4.682, 0.593, -10.952], [2.207, 3.178, -10.844], [0.311, 1.76, -10.456], [3.702, 2.132, -10.149], [-1.345, 4.344, -10.15], [1.085, 4.562, -9.876], [3.302, 1.871, -8.215], [0.069, 1.848, -8.179], [-1.662, 4.713, -8.151], [1.59, 4.667, -8.018], [-1.53, 2.818, -7.554], [1.675, 2.761, -7.501], [6.459, 0.02, -7.491], [3.186, 0.034, -7.485], [-0.008, 0.003, -5.514], [4.876, 2.809, -5.57], [-0.013, 5.622, -5.523], [1.638, 2.796, -5.53], [1.609, 4.672, -4.912], [3.265, 1.882, -4.899], [-1.63, 4.672, -4.904], [0.009, 1.874, -4.903], [1.619, 4.675, -2.929], [3.239, 1.87, -2.929], [-1.619, 4.675, -2.929], [0.0, 1.87, -2.929], [0.0, 0.0, -2.296], [4.858, 2.805, -2.296], [0.0, 5.61, -2.296], [1.619, 2.805, -2.296], [0.0, 0.0, -0.316], [4.858, 2.805, -0.316], [0.0, 5.61, -0.316], [1.619, 2.805, -0.316], [1.619, 4.675, 0.316], [3.239, 1.87, 0.316], [-1.619, 4.675, 0.316], [0.0, 1.87, 0.316], [1.619, 4.675, 2.296], [3.239, 1.87, 2.296], [-1.619, 4.675, 2.296], [0.0, 1.87, 2.296], [0.0, 0.0, 2.929], [4.858, 2.805, 2.929], [0.0, 5.61, 2.929], [1.619, 2.805, 2.929], [-0.001, -0.004, 4.894], [4.868, 2.784, 4.892], [-0.039, 5.624, 4.97], [1.607, 2.78, 4.889], [1.589, 4.675, 5.564], [3.266, 1.884, 5.69], [-1.618, 4.614, 5.659], [-0.019, 1.864, 5.511], [3.206, 5.351, 7.476], [4.037, 3.141, 7.93], [1.712, 3.001, 7.488], [0.235, 1.7, 7.614], [2.654, 0.203, 9.265], [1.992, 4.515, 9.528], [-0.081, 1.867, 9.579], [4.737, 0.832, 9.956], [0.188, 3.785, 10.101], [-2.214, 6.216, 10.717], [5.099, 1.262, 11.881], [3.733, 4.519, 11.854], [0.293, 4.045, 12.051], [1.919, 5.028, 12.611], [3.742, 2.59, 12.442], [-0.041, 2.324, 12.946], [-1.179, 4.866, 13.078], [1.912, 1.416, 12.783], [-1.519, 3.14, 13.95], [1.702, 5.05, 14.776], [3.339, 2.22, 16.644], [-1.544, 5.055, 16.714], [0.042, 2.224, 16.708], [1.67, 5.063, 18.564], [-1.606, 3.196, 19.238], [1.625, 1.358, 19.81], [3.212, 4.202, 21.642], [4.828, 1.368, 21.766], [0.024, 4.234, 21.732], [1.651, 1.39, 23.646], [-1.635, 3.351, 24.19], [1.586, 5.234, 25.173]]}}], "notes_on_the_results": {"notes": ["in cell 1 one or more of the contact's atoms have at least four O neighbours, as in their oxide, which the mixed layer's thickness can miss; the barrier is that of this reacted interface", "in cell 1 the two interfaces together hold much more O than the semiconductor's formula gives, as the search could add and remove atoms; a real contact with less O to draw on could have another barrier", "at electron barriers under 0.37 eV the Fermi level is inside r²SCAN's own conduction band, whose electrons may hold the barrier up", "in its cell the two crystals have mixed, so the interface isn't abrupt: the barrier there is that of the mixed layer found, and not of the contact's own crystal and face, and the interface energy includes the heat of that reaction, as far as this thin cell and short search let it go", "the search could add or remove atoms at the chemical potentials given, as if from a reservoir, and the interface energy includes what that gained; had the two crystals been their only source, with pure elements left over, the same cells would give −3.44 J/m², or less if those elements reacted in turn"]}, "run_times": ["structure search with the learned potential PET-MAD (94 atoms): 573 s on 16 vCPUs (AMD EPYC).", "r²SCAN relaxation in our DFT code (94 atoms): 295 s on 16 vCPUs (Intel Xeon).", "r²SCAN single point in our DFT code (94 atoms): 329 s on 16 vCPUs (AMD EPYC)."]}